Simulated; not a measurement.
{"material": "amorphous Ti₇₅Bi₂₅ oxide", "nominal_atomic_percent": {"Bi": 8.7, "O": 65.22, "Ti": 26.09}, "how_its_cells_were_made": "The learned potential PET-MAD-S 1.6 cooled 6 melts of about 100 atoms (starting temperature 3200 to 3700 K) at 70 to 240 K/ps, with its pressure corrected to DFT's, to 45% of their starting temperature, and then to 300 K in a few ps. VASP, in r²SCAN+rVV10 without spin, then relaxed each glass's atoms and volume at 0 K. Springs kept the hot anions from pairing. So fast a quench leaves more disorder than a real glass has, and the composition may really crystallise or unmix.", "cell": "Number 1 of 6. One cell's values scatter about the glass's.", "atoms_in_the_cell": {"Bi": 8, "O": 64, "Ti": 26}, "structure": {"method": "A learned potential's quench, last relaxed in r²SCAN+rVV10 by our DFT code.", "cubic_cell_side_angstrom": 10.699, "positions_angstrom": {"Bi": [[1.53, 1.09, 5.29], [3.05, 7.74, 9.53], [5.18, 5.8, 6.37], [5.05, 7.75, 3.51], [10.4, 3.37, 10.46], [8.59, 3.18, 6.17], [10.49, 9.71, 0.73], [3.16, 4.34, 9.02]], "O": [[0.04, 0.6, 6.83], [1.45, 9.43, 5.15], [8.61, 1.68, 1.46], [0.52, 8.36, 7.45], [6.64, 1.06, 9.92], [8.18, 3.23, 3.7], [6.18, 8.49, 1.87], [3.18, 9.22, 7.6], [0.05, 5.42, 9.21], [2.95, 1.98, 1.06], [9.33, 6.49, 6.85], [4.79, 3.46, 10.21], [8.03, 2.35, 8.0], [9.04, 7.67, 1.3], [1.71, 2.76, 9.5], [8.48, 1.26, 5.3], [2.24, 6.64, 7.87], [5.07, 5.21, 4.09], [0.51, 1.4, 0.87], [6.31, 8.47, 9.72], [8.44, 6.99, 9.55], [1.04, 6.76, 5.56], [0.64, 4.51, 6.59], [8.74, 9.92, 8.54], [3.81, 3.83, 5.89], [6.6, 4.77, 8.31], [3.57, 4.3, 2.02], [6.48, 6.2, 0.25], [3.59, 0.55, 9.38], [6.49, 3.44, 5.6], [9.26, 5.09, 0.87], [2.18, 10.02, 0.8], [0.72, 10.69, 9.41], [0.54, 6.44, 1.71], [5.92, 10.22, 7.7], [5.22, 2.2, 7.74], [5.39, 1.24, 1.59], [0.41, 8.04, 10.21], [2.43, 5.64, 3.74], [10.19, 4.97, 3.87], [4.21, 9.76, 3.39], [7.28, 5.85, 5.16], [9.26, 10.22, 3.64], [7.58, 3.47, 10.44], [5.89, 0.64, 5.18], [7.07, 0.31, 3.07], [10.6, 1.87, 3.44], [6.16, 3.82, 2.07], [7.88, 9.89, 0.39], [7.71, 5.72, 2.67], [4.45, 2.33, 3.82], [3.5, 0.97, 6.26], [3.82, 7.46, 5.61], [0.98, 3.89, 1.41], [0.65, 8.99, 2.74], [9.0, 9.18, 5.88], [2.69, 5.75, 10.59], [6.81, 7.35, 7.24], [6.78, 8.63, 4.77], [9.41, 7.43, 4.07], [4.7, 6.5, 8.79], [3.07, 7.61, 2.04], [1.83, 3.29, 4.13], [2.18, 0.62, 3.15]], "Ti": [[4.56, 2.93, 1.21], [7.07, 10.09, 9.1], [7.65, 10.26, 4.88], [5.21, 0.65, 3.46], [9.59, 6.21, 2.64], [6.83, 4.51, 3.82], [1.38, 2.29, 2.23], [8.08, 7.38, 5.86], [3.56, 4.08, 3.93], [4.19, 0.06, 7.74], [10.35, 8.97, 4.41], [8.88, 1.57, 3.34], [7.28, 8.04, 0.64], [2.08, 1.03, 10.26], [7.15, 0.75, 1.03], [2.4, 9.59, 2.5], [4.98, 2.34, 5.96], [10.48, 9.96, 7.94], [2.24, 8.09, 6.32], [6.6, 6.56, 8.93], [6.64, 2.94, 8.93], [9.96, 6.65, 10.44], [7.33, 4.78, 0.96], [2.29, 5.94, 1.79], [0.98, 4.99, 4.83], [0.33, 6.19, 7.41]]}}, "density": {"method": "The volume that VASP's r²SCAN+rVV10 gave after the learned potential's quench.", "known_error": "It was 4% from the measured density (root mean square) in 45 oxide glasses and dense films.", "g_per_cm3": 5.34}, "thermal_conductivity": {"method": "Calculated by the harmonic theory of Allen and Feldman, in r²SCAN+rVV10 without spin, by our plane-wave PAW DFT code. That relaxed the cell's atoms again at its volume, to 0.003 eV/Å, and found its force constants by perturbation theory, at 500 eV and Γ. They were interpolated to 4×4×4 wavevectors, with the long-ranged forces of the Born charges. A mode's diffusivity sums its couplings to the others by the heat flux, and we gave that sum's delta function a Gaussian's standard deviation of 1.1 meV, which is four spacings of the lower half of the modes. The modes have Bose–Einstein statistics, and the structure is frozen at every temperature. Anharmonicity, the long free paths of sound waves, any electrons' heat and a film's interfaces are left out.", "known_error": "It usually reads low, and it failed its check on films. For about 55 bulk oxide glasses at room temperature, it gave a median 0.8 of the measured value, and 0.65 to 1.1 for eight in ten. About a quarter of those were measured as diffusivities, which we multiplied by our own heat capacities. For 19 oxide and nitride films the median was 0.8 too, but that range was 0.5 to 1.6, and it predicted the changes between one laboratory's films no better than assuming none. In–Zn and In–Ga–Zn oxides read 0.45 to 0.75, and no oxide of Hf or Zr could be checked. Other temperatures are nearly unchecked, and the cold values can be much lower still, as Si₃N₄'s was at 100 K.", "at_300_k_w_per_m_k": 0.959, "along_x_y_and_z_at_300_k_w_per_m_k": [0.984, 0.927, 0.967], "by_temperature_w_per_m_k": {"100 K": 0.414, "150 K": 0.619, "200 K": 0.771, "250 K": 0.881, "300 K": 0.959, "400 K": 1.06, "500 K": 1.11, "600 K": 1.15}}, "dielectric_response": {"method": "Perturbation theory in r²SCAN+rVV10 by our DFT code, on a shifted 2×2×2 mesh, with the ions' part from the harmonic modes at Γ. One soft mode can dominate that part in a cell.", "known_error": "These weren't themselves checked against measurements. In 356 oxide cells both constants were a median 2% above those of a method in VASP, whose static constant erred by about 25% against measured oxides. That one was 1.6 to 1.8 times too high for five of nine films with much La or Zr, and only 0.4 to 0.6 of the four highest measured constants, those of Nb₂O₅, SrTa₂O₆, LaLuO₃ and a bismuth borate.", "electronic_dielectric_constant": 5.61, "static_dielectric_constant": 42.3, "mean_born_charges_e": {"Bi": 4.62, "O": -2.75, "Ti": 5.36}}, "notes_on_the_results": {"remarks": ["1 of the 6 melts showed Bragg peaks at first, and ended amorphous only when cooled again, faster."]}, "run_times": ["r²SCAN+rVV10 relaxation, perturbation theory with a field and Allen–Feldman sums in our DFT code (98 atoms): 532 s on 16 vCPUs (AMD EPYC)."]}